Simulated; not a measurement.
{"formula": "Cs2TiI5", "space_group": "I4mm", "property": "magnetic ordering temperature, exchange couplings and magnons", "method": {"name": "r²SCAN+U+rVV10 (U = 1.4 eV on Ti) fit to collinear orders' energies, with a classical Monte Carlo", "program": "The DFT code and UppASD 6.0.2", "known_error": "On oxides and fluorides with a U it was mostly too low, and came within a quarter of the measured ordering temperature for 7 of 9 in our first test but only 1 of 11 in a second, where it gave 0.1 to 2 times the measured one, and it was far too high for a ferromagnetic iodide."}, "notes": ["The couplings are from the energies of collinear orders, with the relaxed crystal held. 10 runs were made, in cells of up to 32 atoms. The k-meshes have 8 to 27 points.", "The magnons are from linear spin-wave theory without anisotropy.", "The Curie–Weiss temperature is much rougher than an ordering temperature, and can have the wrong sign where couplings compete.", "A coupling's neighbours are the number of such pairs that an atom of its first site has, on average.", "With the same couplings, quantum spins S would have mean-field and Curie–Weiss temperatures (S + 1)/S times as large as these classical ones.", "With a U the couplings and magnons may still be too strong. Classical spins order too low, which can hide that in the temperature.", "The values leave out spin–orbit coupling.", "The remaining notes are on the crystal's structure and ground state.", "In our tests on five chlorides and bromides, the gap in r²SCAN with a U was up to 1.5 eV too narrow.", "r²SCAN+U+rVV10 can choose the wrong magnetic order, or give one to a crystal that really has none.", "A U can give moments to a compound with one d electron that really has none, as it does the metal SrVO₃, and VO₂, whose ions really pair."], "caution": "Some of these results are doubtful; see the notes after them.", "values": {"neel_temperature_K": 0.75, "mean_field_temperature_K": 1.6, "curie_weiss_temperature_K": -4.4, "model_keeps_the_order": true, "magnon_bandwidth_meV": 1.6, "fastest_magnon_speed_km_per_s": 1.2, "slowest_magnon_speed_km_per_s": 0.27, "mean_spins_with_what_they_induce_μB": {"Ti": 1.0}, "chief_couplings": [{"pair": "Ti–Ti", "distance_Å": 7.99, "neighbours": 8, "spins": "opposed", "J_meV": -0.1}, {"pair": "Ti–Ti", "distance_Å": 8.59, "neighbours": 4, "spins": "parallel", "J_meV": -0.09}]}, "structure": {"cell": {"a": 8.594, "c": 10.374}, "sites": [["Cs", "4b", 0, 0.5, 0], ["Ti", "2a", 0, 0, 0.1983], ["I", "2a", 0, 0, 0.9479], ["I", "8c", 0.2257, 0.2257, 0.2518]], "relaxed_in": "r²SCAN+U+rVV10 (U = 1.4 eV on Ti)", "starting_structure": "a calculated one from the Alexandria database"}, "ground_state": {"method": "r²SCAN+U+rVV10", "program": "dft", "energy_above_hull_meV_per_atom": 61, "magnetic_order": "antiferromagnetic"}, "notes_on_the_results": {"notes": ["They are fitted to E = −Σ J e·e over pairs of unit vectors, so a positive J favours parallel spins. There are 2 couplings, out to 8.6 Å, which take in those of longer bonds. The fit misses the energies by 0.00 meV per spin, where those energies span 0.78 meV per spin.", "All of one atom's couplings add up to: Ti +0.42 meV. In such a sum each counts as positive where it favours this order. In the model, parallel spins lie 0.78 meV per spin above this order, with the structure held.", "In the model this order is stable against every small turn, so no spiral, canting or other order lies lower.", "Couplings that oppose this order cancel 47% of those that favour it. The Monte Carlo's figure is sensitive to errors in that share.", "The remaining notes are on the crystal's structure and ground state.", "The spins lie 8.0 Å or more apart and hardly couple, so they would be paramagnetic at all but the lowest temperatures."]}, "run_times": {"this_property": ["r²SCAN+U+rVV10 single point, 4 runs (16 atoms, spin-polarised): from 57 s to 80 s (both of those: 16 k-points) on 4 vCPUs (Intel Xeon), summing to 4.5 min.", "r²SCAN+U+rVV10 single point, 6 runs (spin-polarised): from 25 s (16 atoms, 18 k-points) to 80 s (32 atoms, 8 k-points) on 16 vCPUs (Intel Xeon), summing to 5.0 min.", "UppASD, classical Heisenberg Monte Carlo temperature scan with the model's ground state and spin waves (2 spins and 12 couplings per cell, supercells of some thousands of spins): 21 s on 16 vCPUs (AMD EPYC).", "Together these used 1.7 vCPU-hours."]}}